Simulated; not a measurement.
{"material": "amorphous SiO₂/largely crystalline HfO₂ with an oxide layer of 50% Mo and 50% Pr", "family": "dipole layers between amorphous silica and largely crystalline hafnia", "design": {"dopant": "Pr", "codopant": "Mo", "share": 50}, "added_cations_1e14_per_cm2": {"Mo": 3.63, "Pr": 3.63}, "method": "Learned potentials made this structure. NEP89 quenched the two films, and PET-MAD relaxed them, and then, with every mass set to 25 u, melted the middle of the stack at 5000 K, held it at 3200 K for 4.5 ps, cooled it to 1400 K in 9 ps and then to 100 K, and relaxed it. r²SCAN in our DFT code at 500 eV (PAW, Γ point, dipole correction) then relaxed it for up to 12 steps, towards 0.12 eV/Å. Atoms tagged 0 stayed where the potentials put them, and those tagged 2 moved as one body. The undoped stacks' and crystalline oxides' values were calculated beforehand in our DFT code, with the same PAW files. A threshold shift is the vacuum step of a blank, which is the same stack with a layer of HfO₂, less this stack's. The learned potential is poor for open 4f shells, so it melted La in place of Pr, and only the DFT relaxation tells the two apart. There Pr is trivalent, with its 4f electrons held in the core, so their levels are left out of the gap.", "check_against_measurements": "This method missed its check: for six elements, differences between mean shifts were 0.32 V off, where 0.25 was allowed and predicting no change gives 0.44. That supports a large change's direction, and not its size. The other quantities are unchecked. No measured shift was compared for Mo. No measured shift was compared for Pr.", "limits": "There is no silicon channel, gate metal or fixed charge, and the layer was put at the interface by hand. The potentials have no explicit long-range electrostatics. PET-MAD's energies favour large dipoles more than r²SCAN's do, so it probably exaggerates differences between layers. The slab's free faces can set its gap. The melt's height is fixed by an assumed volume for each oxide, which the added thickness mostly repeats.", "note": "This is one small glass. Its step scatters from glass to glass by 0.6 to 1.2 V, depending on the layer, so only the mean of many is a prediction. A state's shares are as our DFT code divides it among the atoms, and another division would give other shares.", "caution": "Some of these results are doubtful; see the notes after them.", "zero_of_the_shifts": "The blank only adds HfO₂ to HfO₂, which should shift nothing, yet its vacuum step lies 0.26 ± 0.05 V from that of the stack with no layer, for an unknown cause. So the zero of these shifts is unsure by about that much, and those from the blank were mostly more negative than the measured ones.", "threshold_shift_of_all_cells_V": {"mean": -0.447, "standard_error": 0.077, "cells": 127, "mean_from_the_stack_with_no_layer": -0.185}, "r2SCAN": {"vacuum_step_hafnia_less_silica_eV": -0.52, "slab_gap_eV": 3.068, "highest_filled_state_shares": {"O": 0.95, "Si": 0.0, "Hf": 0.03, "Pr": 0.01, "Mo": 0.0}, "lowest_empty_state_shares": {"O": 0.38, "Si": 0.0, "Hf": 0.01, "Pr": 0.05, "Mo": 0.56}, "threshold_shift_V": -1.403, "largest_force_left_eV_per_angstrom": 0.515, "dopants": {"Mo": {"effective_coordination_number": 4.12, "oxygen_bond_angstrom": 1.793, "share_of_its_oxygens_on_Si": 0.0, "share_of_its_oxygens_on_Hf": 0.47}, "Pr": {"effective_coordination_number": 5.6, "oxygen_bond_angstrom": 2.406, "share_of_its_oxygens_on_Si": 0.0, "share_of_its_oxygens_on_Hf": 0.52}}, "Si_O_Si_bridges": 48, "oxygens_on_one_Si": 0, "O_O_bonds": 0}, "structure_from_the_learned_potentials": {"cell_angstrom": [10.5, 10.5, 30.0], "elements": "O O O O O Si O Si O O O O Si O Si O Si O Si O O O O Si O Si Si Si O Si O O O Si O Si Si O Si Si O O Si O O Si O Si O O O O O O O Si Si O O O O Si O O O O O O Si O O Si O O O O Hf O Hf Hf Hf Hf O O O O O O O Hf O O O O O O Hf O Hf Hf O O O O O O Hf O O O O Hf O Hf O O O Hf O Hf O O O O Hf O O O O O Hf Hf Hf O O Hf Hf O O Hf O Hf Hf Hf Pr O O Mo O O O O Mo Mo O Pr O O Pr O O Pr Mo O O O O O O O", "tags": "11101000101010011001111111101001000111111101001000110011101000000100001011211122222121222121112122121111212211212121222222112212221211111211211211111111111111111111111111", "positions_angstrom": [[3.937, 1.976, 10.076], [2.586, 7.856, 9.96], [5.677, 5.651, 11.444], [7.817, 4.798, 7.926], [10.486, 3.961, 12.093], [1.522, 1.25, 6.176], [5.402, 3.393, 7.669], [4.64, 0.647, 6.307], [6.436, 9.964, 12.859], [2.52, 8.545, 5.356], [3.976, 4.758, 9.691], [1.077, 5.396, 6.656], [4.348, 0.572, 9.349], [9.558, 6.74, 7.888], [8.636, 4.002, 6.77], [9.495, 0.891, 9.132], [2.892, 7.832, 11.557], [3.071, 0.876, 6.062], [10.462, 2.067, 8.529], [4.085, 8.795, 12.099], [1.595, 8.308, 12.469], [7.541, 6.616, 9.76], [4.276, 0.991, 12.488], [9.702, 5.248, 11.446], [9.981, 1.354, 11.647], [0.02, 8.318, 11.991], [5.036, 10.128, 12.008], [1.106, 8.886, 6.073], [8.16, 5.24, 11.951], [4.436, 5.568, 5.674], [0.708, 10.421, 5.613], [0.632, 2.819, 9.793], [4.964, 9.688, 5.673], [10.241, 6.297, 6.468], [1.336, 2.779, 5.57], [7.745, 9.179, 12.247], [4.197, 5.091, 11.254], [8.08, 10.093, 10.943], [3.574, 2.204, 11.659], [9.54, 0.167, 10.576], [3.209, 6.251, 11.858], [9.648, 5.046, 9.845], [2.011, 4.146, 6.202], [0.024, 9.359, 10.712], [1.316, 8.785, 7.7], [4.153, 4.334, 8.154], [1.982, 2.162, 11.943], [5.995, 3.208, 6.145], [0.04, 7.7, 5.69], [4.352, 5.691, 7.295], [10.276, 6.74, 11.693], [8.85, 5.16, 14.624], [7.597, 3.036, 6.039], [9.241, 5.176, 5.801], [2.965, 10.248, 9.204], [0.54, 2.576, 11.381], [7.112, 6.298, 11.299], [9.753, 3.099, 7.511], [7.137, 7.713, 12.033], [5.626, 4.54, 5.28], [3.855, 8.33, 7.594], [4.02, 8.399, 5.965], [4.667, 7.1, 5.228], [5.421, 1.825, 5.541], [1.115, 1.322, 7.721], [5.329, 10.312, 10.407], [2.792, 3.655, 7.556], [5.012, 0.698, 7.891], [2.661, 8.774, 8.617], [3.067, 4.83, 5.16], [4.045, 3.701, 12.076], [8.626, 5.834, 8.856], [3.865, 0.274, 19.226], [9.065, 3.236, 20.385], [2.2, 2.019, 24.838], [9.699, 0.313, 16.619], [3.934, 9.382, 20.689], [5.891, 8.328, 20.593], [7.45, 8.417, 24.411], [2.198, 5.831, 23.316], [0.449, 8.418, 24.414], [0.45, 3.167, 24.413], [7.45, 6.944, 23.023], [9.207, 0.287, 21.214], [0.449, 9.669, 22.829], [3.79, 2.806, 19.037], [0.45, 1.696, 23.024], [5.7, 7.272, 24.837], [0.45, 4.419, 22.831], [5.498, 6.752, 19.41], [9.197, 9.711, 24.785], [3.861, 5.433, 19.145], [2.226, 5.555, 21.096], [0.399, 5.643, 19.29], [9.198, 2.019, 24.837], [6.356, 2.478, 17.705], [3.95, 8.417, 24.415], [7.448, 1.694, 23.023], [5.536, 1.467, 19.376], [5.698, 5.831, 23.315], [8.228, 8.619, 18.722], [0.916, 3.104, 18.94], [5.584, 5.563, 21.167], [5.664, 10.002, 16.978], [2.199, 7.27, 24.84], [2.104, 8.311, 20.857], [5.698, 0.582, 23.313], [9.199, 7.27, 24.839], [3.867, 7.993, 19.142], [0.344, 8.171, 18.953], [3.947, 4.417, 22.832], [0.378, 9.501, 20.704], [7.449, 9.668, 22.828], [2.108, 6.901, 19.346], [3.947, 9.667, 22.83], [5.057, 8.117, 15.001], [2.197, 9.712, 24.788], [2.198, 0.582, 23.314], [0.449, 6.945, 23.024], [9.199, 0.582, 23.312], [5.699, 2.021, 24.838], [5.698, 4.463, 24.79], [2.255, 6.486, 17.254], [9.21, 5.592, 21.224], [7.449, 3.166, 24.414], [3.949, 1.695, 23.025], [7.952, 8.662, 15.809], [3.949, 6.943, 23.027], [7.447, 4.418, 22.83], [2.196, 4.462, 24.79], [7.468, 4.366, 20.773], [9.199, 5.831, 23.315], [7.583, 9.634, 20.632], [0.795, 4.378, 15.742], [2.198, 2.977, 21.068], [2.154, 1.526, 19.548], [3.895, 4.134, 20.719], [9.198, 4.46, 24.787], [2.213, 0.289, 21.205], [9.491, 8.879, 17.177], [5.7, 9.712, 24.787], [0.47, 4.173, 20.67], [9.24, 6.857, 19.529], [3.949, 3.166, 24.415], [9.238, 1.875, 18.453], [1.841, 1.454, 17.187], [5.02, 4.701, 16.357], [6.191, 8.531, 16.29], [0.885, 9.015, 16.372], [0.472, 6.893, 14.69], [4.069, 2.28, 15.971], [0.597, 1.337, 14.584], [5.604, 3.055, 16.153], [1.236, 0.383, 15.916], [6.65, 2.761, 14.746], [2.649, 4.09, 17.276], [9.257, 8.903, 12.904], [9.027, 3.279, 16.691], [9.04, 2.659, 14.734], [9.188, 8.244, 20.991], [7.327, 0.578, 19.23], [2.637, 7.801, 15.453], [10.122, 5.713, 15.666], [5.641, 0.314, 21.161], [5.849, 3.083, 20.57], [2.685, 10.189, 15.173], [0.514, 0.354, 19.229], [7.431, 5.793, 19.316], [9.496, 6.683, 17.111], [5.982, 7.21, 17.469]]}, "structure_after_r2SCAN": {"cell_angstrom": [10.5, 10.5, 30.0], "elements": "O O O O O Si O Si O O O O Si O Si O Si O Si O O O O Si O Si Si Si O Si O O O Si O Si Si O Si Si O O Si O O Si O Si O O O O O O O Si Si O O O O Si O O O O O O Si O O Si O O O O Hf O Hf Hf Hf Hf O O O O O O O Hf O O O O O O Hf O Hf Hf O O O O O O Hf O O O O Hf O Hf O O O Hf O Hf O O O O Hf O O O O O Hf Hf Hf O O Hf Hf O O Hf O Hf Hf Hf Pr O O Mo O O O O Mo Mo O Pr O O Pr O O Pr Mo O O O O O O O", "tags": "11101000101010011001111111101001000111111101001000110011101000000100001011211122222121222121112122121111212211212121222222112212221211111211211211111111111111111111111111", "positions_angstrom": [[3.9, 1.975, 10.077], [2.601, 7.835, 9.931], [5.715, 5.569, 11.468], [7.817, 4.798, 7.926], [10.529, 4.006, 12.052], [1.522, 1.25, 6.176], [5.402, 3.393, 7.669], [4.64, 0.647, 6.307], [6.44, 9.977, 12.825], [2.52, 8.545, 5.356], [4.004, 4.759, 9.686], [1.077, 5.396, 6.656], [4.337, 0.584, 9.349], [9.558, 6.74, 7.888], [8.636, 4.002, 6.77], [9.481, 0.888, 9.092], [2.91, 7.829, 11.534], [3.071, 0.876, 6.062], [10.462, 2.067, 8.529], [4.132, 8.773, 12.025], [1.623, 8.369, 12.388], [7.549, 6.581, 9.788], [4.264, 0.979, 12.48], [9.749, 5.28, 11.414], [9.934, 1.349, 11.605], [0.035, 8.359, 11.995], [5.039, 10.128, 11.985], [1.106, 8.886, 6.073], [8.21, 5.229, 11.983], [4.436, 5.568, 5.674], [0.708, 10.421, 5.613], [0.624, 2.802, 9.804], [4.964, 9.688, 5.673], [10.241, 6.297, 6.468], [1.336, 2.779, 5.57], [7.736, 9.185, 12.214], [4.206, 5.073, 11.26], [8.057, 10.073, 10.889], [3.532, 2.185, 11.665], [9.515, 0.164, 10.541], [3.234, 6.253, 11.819], [9.657, 5.053, 9.826], [2.011, 4.146, 6.202], [0.003, 9.363, 10.681], [1.316, 8.785, 7.7], [4.153, 4.334, 8.154], [1.944, 2.11, 11.957], [5.995, 3.208, 6.145], [0.04, 7.7, 5.69], [4.352, 5.691, 7.295], [10.29, 6.774, 11.681], [8.608, 6.242, 14.505], [7.597, 3.036, 6.039], [9.241, 5.176, 5.801], [2.961, 10.249, 9.193], [0.507, 2.558, 11.406], [7.122, 6.277, 11.331], [9.753, 3.099, 7.511], [7.125, 7.71, 12.019], [5.626, 4.54, 5.28], [3.855, 8.33, 7.594], [4.02, 8.399, 5.965], [4.667, 7.1, 5.228], [5.421, 1.825, 5.541], [1.115, 1.322, 7.721], [5.337, 10.341, 10.387], [2.792, 3.655, 7.556], [5.012, 0.698, 7.891], [2.661, 8.774, 8.617], [3.067, 4.83, 5.16], [3.989, 3.689, 12.063], [8.626, 5.834, 8.856], [2.743, 0.668, 18.966], [7.97, 3.663, 20.152], [1.115, 2.42, 24.596], [8.985, 1.031, 16.314], [2.886, 9.79, 20.413], [4.789, 8.75, 20.275], [6.365, 8.818, 24.169], [1.113, 6.232, 23.074], [-0.635, 8.819, 24.172], [-0.635, 3.568, 24.171], [6.365, 7.345, 22.781], [8.198, 0.685, 20.999], [-0.636, 10.07, 22.587], [2.728, 3.183, 18.812], [-0.635, 2.097, 22.782], [4.616, 7.673, 24.595], [-0.635, 4.82, 22.589], [4.44, 7.168, 19.124], [8.113, 10.112, 24.543], [2.791, 5.836, 18.919], [1.151, 5.938, 20.876], [-0.711, 6.071, 19.091], [8.114, 2.42, 24.595], [5.419, 2.984, 17.476], [2.865, 8.818, 24.172], [6.364, 2.095, 22.781], [4.497, 1.825, 19.028], [4.614, 6.232, 23.073], [7.251, 9.177, 18.558], [-0.231, 3.474, 18.706], [4.51, 5.99, 20.907], [4.838, 10.772, 17.293], [1.114, 7.671, 24.598], [1.132, 8.697, 20.695], [4.614, 0.982, 23.071], [8.114, 7.671, 24.597], [2.749, 8.412, 18.748], [-0.626, 8.582, 18.9], [2.862, 4.818, 22.59], [-0.666, 9.919, 20.521], [6.364, 10.069, 22.586], [1.044, 7.256, 19.234], [2.863, 10.068, 22.588], [4.438, 9.265, 15.046], [1.112, 10.113, 24.546], [1.114, 0.983, 23.072], [-0.635, 7.346, 22.782], [8.115, 0.983, 23.07], [4.614, 2.422, 24.596], [4.614, 4.864, 24.548], [1.059, 6.859, 17.091], [8.1, 6.014, 20.981], [6.364, 3.567, 24.172], [2.865, 2.096, 22.782], [7.215, 9.614, 15.928], [2.864, 7.344, 22.785], [6.362, 4.819, 22.588], [1.112, 4.863, 24.548], [6.37, 4.793, 20.53], [8.115, 6.232, 23.073], [6.55, 10.105, 20.406], [-0.066, 4.908, 15.767], [1.124, 3.379, 20.789], [1.042, 1.949, 19.253], [2.849, 4.502, 20.487], [8.114, 4.861, 24.545], [1.04, 0.717, 20.915], [8.898, 9.7, 17.327], [4.615, 10.113, 24.545], [-0.638, 4.568, 20.43], [8.154, 7.314, 19.312], [2.865, 3.567, 24.173], [8.107, 2.507, 18.116], [1.103, 2.085, 16.917], [4.255, 5.396, 16.401], [5.515, 9.41, 16.432], [0.229, 9.762, 16.483], [0.449, 7.583, 14.646], [3.38, 3.065, 15.579], [-0.259, 2.245, 14.398], [4.915, 3.814, 15.93], [0.334, 1.13, 15.633], [5.904, 3.767, 14.454], [1.906, 4.509, 17.01], [9.243, 8.939, 12.878], [7.758, 4.019, 16.531], [8.367, 3.855, 14.53], [8.124, 8.645, 20.815], [6.398, 1.179, 19.159], [2.147, 8.677, 15.907], [9.869, 6.628, 15.675], [4.54, 0.714, 20.869], [4.783, 3.5, 20.262], [1.65, 10.811, 14.754], [-0.679, 0.649, 18.822], [6.351, 6.249, 19.055], [8.84, 7.566, 16.881], [5.057, 7.907, 17.299]]}, "notes_on_the_results": {"known_limit": "Where our DFT code holds a lanthanide's 4f shell in the core, it uses pslibrary's PAW files with an added f projector. That projector was set by agreement with VASP, so a repeat in VASP isn't wholly independent. "}, "run_times": ["melt and quench of 2 cells with the learned potential PET-MAD, 64 runs (170 atoms): 4,188 to 8,327 s each on 4 vCPUs (AMD EPYC).", "r²SCAN relaxation in our DFT code, 128 runs (170 atoms): 178 to 1,289 s each on 16 vCPUs (AMD EPYC, Intel Xeon).", "HSE06 single point in our DFT code, 4 runs (170 atoms): 519 to 1,327 s each on 16 vCPUs (AMD EPYC, Intel Xeon)."]}